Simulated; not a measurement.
{"formula": "C24H22Cl2CoN6O2", "space_group": "P-1", "property": "relaxed structure and formation energy", "method": {"name": "r²SCAN+rVV10", "program": "dft", "known_error": "On molecular and organic crystals with hydrogen in our tests, none with a Hubbard U, it put 14 formation energies 0.1 eV per atom below their measured enthalpies, and made volumes 5% too small, on average. Its competing phases and elements may have used any of our builds. Put on one zero, their energies agreed within 0.13 meV per atom in nine of ten, but about one magnetic run in fifty ended in another state."}, "notes": ["The hull is built from a list of measured and predicted phases of these elements, in the same method. Most of those were relaxed by a learned potential and then loosely by DFT, which in a few left the potential's cell as it was.", "In our tests the cohesive energies of 22 transition metals missed by 0.4 eV per atom on average, and a compound carries its elements' errors in proportion.", "The formation energy leaves out zero-point energy, which matters with so much hydrogen, and in our tests those of compounds rich in N–H bonds lay 0.06 to 0.19 eV per atom below their measured enthalpies.", "An organic compound can lie far above the hull and still keep, since its bonds change only over high barriers.", "The groups are judged by their atoms' distances, and leave out bonds to metals.", "A label such as C1 counts that element's sites, in the structure's order.", "Our list of phases has no other structure of this formula, so none was compared.", "Without a U, the gap in r²SCAN+rVV10 of a compound with moments on an open d shell can be several times too narrow.", "r²SCAN+rVV10 can choose the wrong magnetic order, or give one to a crystal that really has none."], "caution": "Some of these results are doubtful; see the notes after them.", "structure": {"cell": {"a": 7.754, "b": 8.623, "c": 8.824, "alpha": 85.66, "beta": 80.07, "gamma": 82.42}, "sites": [["Co", "1a", 0, 0, 0], ["C", "2i", 0.0994, 0.1198, 0.6542], ["C", "2i", 0.1308, 0.6747, 0.8582], ["C", "2i", 0.1983, 0.1873, 0.5261], ["C", "2i", 0.2036, 0.6919, 0.0963], ["C", "2i", 0.2007, 0.5181, 0.8539], ["C", "2i", 0.2732, 0.535, 0.1043], ["C", "2i", 0.2724, 0.446, 0.9789], ["C", "2i", 0.3369, 0.0746, 0.7805], ["C", "2i", 0.3474, 0.4807, 0.2478], ["C", "2i", 0.3751, 0.1992, 0.5265], ["C", "2i", 0.4449, 0.1385, 0.657], ["C", "2i", 0.4939, 0.2707, 0.3944], ["O", "2i", 0.3518, 0.5747, 0.345], ["N", "2i", 0.1318, 0.7616, 0.9779], ["N", "2i", 0.1643, 0.0667, 0.7825], ["N", "2i", 0.4127, 0.3283, 0.2624], ["H", "2i", 0.0373, 0.8946, 0.3455], ["H", "2i", 0.0708, 0.7347, 0.7643], ["H", "2i", 0.1375, 0.2273, 0.4263], ["H", "2i", 0.1999, 0.4538, 0.7531], ["H", "2i", 0.2091, 0.7638, 0.1897], ["H", "2i", 0.326, 0.3234, 0.9768], ["H", "2i", 0.3887, 0.0284, 0.8834], ["H", "2i", 0.3803, 0.2491, 0.1957], ["H", "2i", 0.3941, 0.8168, 0.6425], ["H", "2i", 0.4175, 0.859, 0.3361], ["H", "2i", 0.4539, 0.6323, 0.5633], ["Cl", "2i", 0.2183, 0.0618, 0.1462]], "relaxed_in": "r²SCAN+rVV10", "before_relaxation": {"source": "a measured one from the Crystallography Open Database", "space_group": "P-1", "cell": {"a": 7.899, "b": 8.782, "c": 8.98, "alpha": 84.7, "beta": 81.32, "gamma": 82.5}, "sites": [["Co", "1a", 0, 0, 0], ["C", "2i", 0.0998, 0.1165, 0.6547], ["C", "2i", 0.13, 0.6789, 0.8648], ["C", "2i", 0.1956, 0.1816, 0.5288], ["C", "2i", 0.1994, 0.6903, 0.1015], ["C", "2i", 0.2002, 0.5271, 0.8605], ["C", "2i", 0.2698, 0.5364, 0.1083], ["C", "2i", 0.2709, 0.4534, 0.9843], ["C", "2i", 0.3303, 0.0831, 0.7841], ["C", "2i", 0.3435, 0.4789, 0.2518], ["C", "2i", 0.367, 0.1973, 0.5301], ["C", "2i", 0.435, 0.144, 0.6617], ["C", "2i", 0.4821, 0.2652, 0.3987], ["O", "2i", 0.3552, 0.5689, 0.3437], ["N", "2i", 0.128, 0.7619, 0.9837], ["N", "2i", 0.1628, 0.0715, 0.7852], ["N", "2i", 0.3992, 0.3278, 0.2688], ["H", "2i", 0.0163, 0.8971, 0.3511], ["H", "2i", 0.0807, 0.7272, 0.7798], ["H", "2i", 0.1433, 0.2156, 0.4411], ["H", "2i", 0.2002, 0.4732, 0.7735], ["H", "2i", 0.2023, 0.7481, 0.1853], ["H", "2i", 0.3189, 0.3485, 0.9839], ["H", "2i", 0.3801, 0.0474, 0.8727], ["H", "2i", 0.3841, 0.2614, 0.1953], ["H", "2i", 0.4292, 0.8134, 0.6339], ["H", "2i", 0.4468, 0.8506, 0.3324], ["H", "2i", 0.4684, 0.654, 0.5666], ["Cl", "2i", 0.2173, 0.0578, 0.1472]]}}, "values": {"formation_energy_eV_per_atom": -0.151, "energy_above_hull_meV_per_atom": 202, "cohesive_energy_eV_per_atom": 5.04, "band_gap_eV": 1.64, "gap_is_direct": false, "least_direct_gap_eV": 1.66, "density_g_per_cm3": 1.61, "volume_Å3_per_atom": 10.09, "magnetic_order": "ferromagnetic", "kind_of_order_is_decided_in_this_method": false, "net_moment_μB_per_formula_unit": 3.0, "covalent_groups_of_non_metals_per_formula_unit": {"C12H11N3O": 2}, "dimensions_of_bonding": 1, "is_polar": false, "nearest_neighbours_Å": {"N–H": 1.02, "C–H": 1.08, "C–O": 1.23, "C–N": 1.33, "C–C": 1.38, "Co–N": 2.18, "H–Cl": 2.28}, "neighbours": {"Co": "4 N (2 at 2.18 and 2 at 2.20 Å) and 2 Cl at 2.43 Å [CoN₄Cl₂ octahedron]", "C1, C2, C4 and C8": "1 H at 1.08 Å, 1 N at 1.33 to 1.35 Å and 1 C at 1.38 to 1.39 Å (N–C–C 123 to 124°)", "C3, C5, C7 and C11": "1 H at 1.08 Å and 2 C at 1.38 to 1.39 Å (C–C–C 118 to 120°)", "C6 and C10": "3 C at 1.39 to 1.50 Å", "C9": "1 O at 1.23 Å, 1 N at 1.35 Å and 1 C at 1.50 Å", "C12": "2 H at 1.09 Å (107° apart), 1 N at 1.44 Å and 1 C at 1.50 Å (N–C–C 116°)", "O": "1 C at 1.23 Å", "N1 and N2": "2 C at 1.33 to 1.35 Å (117° apart) and 1 Co at 2.18 to 2.20 Å", "N3": "1 H at 1.02 Å and 2 C at 1.35 and 1.44 Å (C–N–C 120°)", "H1, H2, H3, H4, H5, H6, H7, H9, H10 and H11": "1 C at 1.08 to 1.09 Å", "H8": "1 N at 1.02 Å, facing 1 Cl at 2.28 Å (N–H···Cl 154°)", "Cl": "1 H at 2.28 Å (bonded to another atom) and 1 Co at 2.43 Å"}, "lowest_mixture_of_other_formulas": [{"formula": "C", "share_of_atoms": 0.412}, {"formula": "NH4Cl", "space_group": "P-43m", "share_of_atoms": 0.21, "formation_energy_eV_per_atom": -0.706, "structure_is_from": "the Materials Project"}, {"formula": "NH3", "space_group": "P2_13", "share_of_atoms": 0.14, "formation_energy_eV_per_atom": -0.365, "structure_is_from": "the Materials Project"}, {"formula": "NH3·H2O", "space_group": "Pbca", "share_of_atoms": 0.123, "formation_energy_eV_per_atom": -0.675}, {"formula": "NH4CH2O2N", "space_group": "Ibam", "share_of_atoms": 0.097, "formation_energy_eV_per_atom": -0.731, "structure_is_from": "the Materials Project"}, {"formula": "Co", "share_of_atoms": 0.018}], "energy_above_that_mixture_meV_per_atom": 202}, "measured": ["Measured at 293 K: a = 7.899 Å, b = 8.782 Å, c = 8.980 Å, α = 84.70°, β = 81.32° and γ = 82.50° (Journal of the American Chemical Society, 2006; COD 4111190). The relaxed volume is 5.5% smaller. In the measured cell, the relaxed fractional coordinates put every atom but H within 0.12 Å of its measured place, and every H within 0.28 Å. A measured place of H is often rough, above all where it was found with X-rays, which hardly see H and put it too near the atom that it is bonded to."], "notes_on_the_results": {"notes": ["DFT reaches this structure both by itself and after a learned potential has taken the relaxation's first steps. No distortion of lower symmetry was looked for, except any that an order of spins or orbitals brings, so the crystal may be unstable against one.", "Its volume ends 6% smaller than in the measured structure from which it began. The calculation leaves out thermal and zero-point expansion.", "The strongest bonds, judged by their lengths, form chains, and the shortest contact between those is H–Cl at 2.28 Å. Between atoms other than H it is C–O at 3.10 Å.", "The formation energy is relative to ferromagnetic fcc Co (lower in r²SCAN+rVV10 than its usual form), graphite, O₂ molecules, N₂ molecules, H₂ molecules and Cl₂ molecules.", "The magnetic order is undecided, since the lowest states are too close to rank with confidence. The spins lie 7.8 Å or more apart and hardly couple, so they would be paramagnetic at all but the lowest temperatures.", "With one of its ions in another spin state, the crystal lies about as low, and the real one may be in that state. With one of its ions in another spin state, the crystal lies lower than in the state to which the values belong.", "The band gap is indirect, from the zone-boundary point k = (0.5, 0, 0.5) to the zone-boundary point k = (0, 0.5, 0). Both edges of the gap belong to the minority spin. The least direct gap within one spin lies at the zone-boundary point k = (0, 0.5, 0.5). Here k is in the reciprocal axes of the conventional cell."]}, "run_times": {"relaxation_and_ground_state": ["The learned potential PET-OMat, first guess at the structure, which DFT may not use (57 atoms): 24 s on 4 vCPUs (AMD EPYC).", "r²SCAN+rVV10 single point, 17 runs: from 9 s (57 atoms, 12 k-points, light settings) to 57 s (57 atoms, 16 k-points, spin-polarised) on 16 vCPUs (AMD EPYC), summing to 7.0 min.", "r²SCAN+rVV10 relaxation, 6 runs (spin-polarised): from 41 s (57 atoms, 3×3×3 k-mesh, 2 steps) to 2.2 min (114 atoms, 45 k-points, 2 steps) on 16 vCPUs (AMD EPYC), summing to 8.9 min.", "r²SCAN+rVV10 single point with band energies, 2 runs (57 atoms, 90 k-points, spin-polarised): 99 s (bands at 90 k-points) and 2.1 min (bands at 44 k-points) on 16 vCPUs (AMD EPYC).", "r²SCAN+rVV10 single point, 2 runs (57 atoms, 90 k-points, spin-polarised): 71 to 84 s each on 16 vCPUs (AMD EPYC).", "r²SCAN+rVV10 relaxation, 2 runs (57 atoms, spin-polarised): 61 s (90 k-points, 2 steps) and 1.7 min (3×3×3 k-mesh, 14 steps) on 16 vCPUs (AMD EPYC).", "Together these used 6.7 vCPU-hours."]}}